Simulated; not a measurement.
{"formula": "AgPH2Se2", "space_group": "C2/m", "property": "orbital make-up of the electronic states", "method": {"name": "r²SCAN+rVV10, with Löwdin's projections of the states", "program": "our DFT code", "known_error": "In our tests on 61 crystals, our DFT code and VASP agreed within 0.05 eV on a centre and 1 point on a share nine times in ten, but another choice of orbitals often changes a share by 10 to 60% of itself, and typically moves a centre by 0.1 eV, or by 0.3 for an early metal's d and 0.7 for a metal's p."}, "notes": ["Our DFT code projects the states on free atoms' orbitals, made orthogonal by Löwdin's method, and our own script averages over energy, so counts and shares are approximate.", "A shell's centre is the mean energy of the middle 80% of its filled states, over all its element's atoms, and its marks are the means around their 10% and 90% points. Its count includes its share of the bonds, so a formally empty shell has one too.", "Energies are from the valence-band top, and states are counted down to −12 eV, or −17 for P 3p and Se 4p. A shell may have gaps between its marks, so its centre is a mean and needn't be a level. Weight in a distant band can pull a mark far out, and the centre too.", "The shares of the highest filled and the lowest empty state are means over any states that are degenerate with them. Those within 0.3 eV can differ, since a flatter band nearby can outweigh that state.", "The rest of the states lies in shells that aren't named, such as most elements' outer s, or in no orbital, as between the atoms. Most metals' empty p shells aren't projected on, so their neighbours' counts and shares take in part of that weight.", "These states are calculated without spin–orbit coupling, which would split Se 4p.", "The remaining notes are on the crystal's structure and ground state.", "r²SCAN+rVV10 puts Cu's and Ag's filled d levels too high, so such a compound's gap is typically 0.6 to 1.1 eV too narrow, and can close."], "values": {"filled_shells": {"Ag 4d": {"electrons_per_atom": 9.9, "centre_eV": -3.26, "lower_mark_eV": -4.1, "upper_mark_eV": -1.6}, "P 3p": {"electrons_per_atom": 3.0, "centre_eV": null, "lower_mark_eV": null, "upper_mark_eV": -4.2}, "H 1s": {"electrons_per_atom": 0.9, "centre_eV": -6.68, "lower_mark_eV": -10.9, "upper_mark_eV": -2.5}, "Se 4p": {"electrons_per_atom": 4.6, "centre_eV": -2.75, "lower_mark_eV": -5.8, "upper_mark_eV": -0.5}}, "shares_within_0.3_eV_of_the_valence_band_top_percent": {"Se 4p": 76, "Ag 4d": 17, "H 1s": 3, "P 3p": 1, "the rest": 3}, "shares_within_0.3_eV_of_the_conduction_band_bottom_percent": {"Se 4p": 42, "P 3p": 14, "H 1s": 5, "Ag 4d": 3, "the rest": 36}, "shares_of_the_highest_filled_state_percent": {"Se 4p": 80, "Ag 4d": 15, "H 1s": 3, "the rest": 2}, "shares_of_the_lowest_empty_state_percent": {"Se 4p": 40, "P 3p": 12, "H 1s": 7, "Ag 4d": 4, "the rest": 37}}, "structure": {"cell": {"a": 10.591, "b": 7.103, "c": 6.458, "beta": 113.51}, "sites": [["Ag", "4g", 0, 0.2349, 0], ["P", "4i", 0.202, 0, 0.7143], ["H", "8j", 0.1248, 0.1564, 0.5941], ["Se", "4i", 0.2105, 0, 0.0579], ["Se", "4i", 0.3959, 0, 0.6701]], "relaxed_in": "r²SCAN+rVV10", "starting_structure": "a calculated one, made by putting other elements into a structure from the Materials Project or the Crystallography Open Database and relaxing it with the learned potential PET-OMat"}, "ground_state": {"method": "r²SCAN+rVV10", "program": "our DFT code", "energy_above_hull_meV_per_atom": 0, "magnetic_order": "none"}, "notes_on_the_results": {"notes": ["Part of P 3p lies far down, among the s bands, which pull its lower mark down to −12.2 eV, and can pull its centre too, which comes out at −6.54 eV, so neither is given as a value."]}, "run_times": {"this_property": ["Our DFT code, r²SCAN+rVV10 single point with density of states (12 atoms, 5×5×5 k-mesh, 10×10×10 k-mesh for the density of states): 54 s on 16 vCPUs (Intel Xeon)."]}}